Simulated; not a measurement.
{"molecule": "Mo(NMe2)4", "what": "How tetrakis(dimethylamido)molybdenum ionises, takes up an electron and breaks into ions, in the gas", "formula": "C8H24MoN4", "ligands": {"NMe2": "dimethylamido"}, "about": "Each species is calculated as one molecule in vacuum, in its lowest form found. Molecules are chosen to fill series, and some have never been made.", "series": ["The ions of M(NMe2)4, in the gas", "The ions of MoX4, in the gas", "The ions of MoCl₄₋ₙ(NMe2)ₙ, in the gas", "The ions of Mo(NMe2)ₙ, in the gas", "Ions by the loss of NMe2 from M(NMe2)4, in the gas", "Ions by the loss of X from MoX4, in the gas", "Ions by the loss of NMe2 from Mo(NMe2)ₙ, in the gas"], "method": {"program": "PySCF 2.15.1, with density fitting. Our own code converges most of its orbitals, by direct minimisation, moves the atoms, and does some of its sums in a faster order.", "structures": "Relaxed in ωB97X-D3(BJ) and def2-TZVP (def2-SVP on C and H past 12 atoms), with core potentials beyond Kr, and with diffuse s and p functions for an anion. Differences of its forces gave the harmonic vibrations. Hirshfeld's charges and spins rest on spherical, spin-restricted Hartree–Fock atoms in their ground configurations, with fractional fillings.", "search": "A neutral's shapes, conformers and spins were searched with the learned potential OrbMol-v2, and then with DFT. Each ion was relaxed in its likely spins, first in def2-SVP, from the neutral's structure, from forms that the potential proposed and, with up to 8 atoms, from stretched and bent ones. NMe2⁺ also started with a hydrogen moved on to the radical's N, O or S. An ion is given in the lowest form that any start reached, even if its bonds changed. Other isomers weren't searched for, and may lie lower.", "energies": "Differences of single points on those structures, with all electrons and scalar relativity (X2C), in x2c-TZVPPall with diffuse s, p and d functions (on H, x2c-TZVPall with a diffuse s). Each electronic state is the lowest found in ωB97X-D3(BJ), and the other methods start from it. Open shells are unrestricted, and so is a singlet where that was found to lower it. The main method is ωB97M-V, whose VV10 term is added after convergence, and B2GP-PLYP is a double hybrid. Each species has the spin that is lowest in ωB97M-V, unless all three other functionals put another lower. PBE0, and r²SCAN more so, tend to spread a hole or an extra electron too widely, which makes such ions too stable. An anion counts only if it holds its electron, in ωB97M-V and at its own structure, since the energy of one that doesn't depends on the basis.", "shared_terms": "Every method's value includes the same spin–orbit shift, from two-component X2C with Boettger's screening, in a split-valence basis, with 30% exact and 70% non-collinear Slater exchange, whose spin part is scaled where a transition metal's spin would otherwise change. In tests that scaling itself lowered a state by up to 0.14 eV (2% of an ionisation energy), and which states had it isn't recorded. The shift can also miss much of a degenerate level's lowering, which matters most in small radicals of heavy metals. Adiabatic values and thresholds are for 0 K, with the same unscaled zero-point energies. Vertical ones have none. An affinity is positive where the anion lies below the neutral.", "neutrals_whose_search_was_refined_in_PBE0-D3(BJ)_in_dft": ["Mo(NMe2)4", "Mo(NMe2)3", "NMe2"]}, "checks_against_measurements": ["On 24 measured vertical ionisation energies of transition metals' compounds (d⁰ and d¹⁰ halides and oxides, metallocenes and two carbonyls), ωB97M-V is off by a mean of 0.22 eV (2.3%), which passes the limit of 5% that was set beforehand, as do its trends. It had no case like this one, so this counts as unchecked.", "On 23 measured adiabatic ionisation energies of transition metals' compounds (small oxides, carbonyls, Cp compounds and three monofluorides), ωB97M-V is off by a mean of 0.22 eV (2.9%), which passes the limit of 5% that was set beforehand, as do its trends. It had no case like this one, so this counts as unchecked.", "On 36 measured adiabatic electron affinities of transition metals' compounds (mostly oxides and carbonyls, with only two halides), ωB97M-V is off by a mean of 0.20 eV (9.8%), which passes the limit of 12% that was set beforehand, as do its trends. It had no case like this one, so this counts as unchecked.", "On 14 measured vertical detachment energies (two thirds of them of metal halides' closed-shell anions), ωB97M-V is off by a mean of 0.13 eV (2.7%), but that is too few to judge. It gave no value for 1 more. Its mean signed error is -2.0%, and its largest is 0.22 eV. Its differences between related molecules are 17% off, and 5 of the 5 that are clearly not zero have the right sign. The other methods' mean errors are PBE0-D3(BJ) 11.1% on 14, r²SCAN-D4 15.0% on 14, B2GP-PLYP-D3(BJ) 5.4% on 14, CCSD(T) 1.2% on 14.", "On 16 measured thresholds of dissociative ionisation (of halomethanes, three hydrides and three carbonyls), ωB97M-V is off by a mean of 0.25 eV (2.1%), which passes the limit of 3% that was set beforehand, as do its trends. It had no case like this one, so this counts as unchecked.", "Vertical affinities and the other thresholds have no check of their own."], "check_of_the_search": "120 of these molecules, of up to 25 atoms, were drawn at random and calculated again from other starts, with twice the search. Of 63 main-group ones, 59 kept their ionisation energies and adiabatic affinity within 0.05 eV (about 0.5% of an ionisation energy), and in 1 a value changed by over 0.2 eV or only one search found the ion. Of 57 with a transition metal, 54 kept their ionisation energies and adiabatic affinity within 0.05 eV (about 0.5% of an ionisation energy), and in none a value changed by over 0.2 eV or only one search found the ion.", "check_in_a_second_code": "Psi4 1.11 repeated ωB97M-V's single points for 56 small molecules drawn at random, from its own first guess and with no search for the electronic state. Of 99 adiabatic ionisation energies and affinities, 88 agree within 0.02 eV (about 0.2% of an ionisation energy, or 1% of an affinity), and 9 differ by over 0.1 eV. In 8 of those Psi4's total energies are the higher, as they would be if it stopped in a higher state. The median difference is 0.3 meV. ", "doubts": ["Some of these results are doubtful; see the notes after them."], "ionisation": {"vertical_ionisation_energy": {"eV": {"ωB97M-V": 5.42, "PBE0-D3(BJ)": 5.11, "r²SCAN-D4": 4.87, "B2GP-PLYP-D3(BJ)": 5.0}, "agreement": "They agree on its sign, and span 0.55 eV (10% of ωB97M-V's).", "of_which_eV": {"spin–orbit": 0.0}}, "adiabatic_ionisation_energy": {"eV": {"ωB97M-V": 5.36, "PBE0-D3(BJ)": 5.09, "r²SCAN-D4": 4.89, "B2GP-PLYP-D3(BJ)": 4.99}, "agreement": "They agree on its sign, and span 0.47 eV (9% of ωB97M-V's).", "of_which_eV": {"zero-point": 0.07, "spin–orbit": 0.0}}, "the_ion's_relaxation_from_the_neutral's_structure_in_ωB97M-V_eV": -0.13, "the_orbital_that_is_emptied_in_ωB97M-V": {"percent_on": {"Mo 4d": 91, "C 2p": 6}, "rms_radius_Å": 1.4, "without_that_electron_it_is_a": "doublet"}}, "attachment": {"adiabatic_electron_affinity": {"eV": {"ωB97M-V": -0.09, "PBE0-D3(BJ)": -0.21, "r²SCAN-D4": -0.16, "B2GP-PLYP-D3(BJ)": -0.41}, "agreement": "They agree on its sign, and span 0.32 eV (356% of ωB97M-V's).", "of_which_eV": {"zero-point": 0.14, "spin–orbit": 0.0}}, "anion's_vertical_detachment_energy": {"eV": {"ωB97M-V": 0.52, "PBE0-D3(BJ)": 0.39, "r²SCAN-D4": 0.33, "B2GP-PLYP-D3(BJ)": 0.25}, "agreement": "They agree on its sign, and span 0.27 eV (52% of ωB97M-V's).", "of_which_eV": {"spin–orbit": 0.0}}, "the_extra_electron's_orbital_in_the_relaxed_anion_in_ωB97M-V": {"percent_on": {"Mo 4d": 65, "N 2p": 20, "Mo 5s": 6}, "rms_radius_Å": 1.9, "note": "One of the two states is a broken-symmetry singlet, which can make this orbital too local.", "without_that_electron_it_is_a": "singlet"}, "notes": ["At the neutral's structure, Mo(NMe2)4⁻ isn't bound in these calculations, so no vertical affinity is given.", "In ωB97M-V the anion lies above the neutral and a free electron, so it's at best metastable."]}, "breaking": {"a_threshold_is": "The least energy that an electron has to bring, for two parts at rest in their lowest forms. An ion can appear later than that, since no barrier or rate of breaking is calculated, and attachment happens only at the molecule's resonances, which aren't calculated either. A negative threshold means that the step gives out energy. To break a bond into neutrals or an ion pair, an electron usually has to excite the molecule first, which can take several eV more than the energy given. Only the breaks that are listed were calculated, and another, such as one within a ligand or the loss of H2 or HX, may need less.", "breaks": [{"parts": [{"species": "Mo(NMe2)3", "name": "tris(dimethylamido)molybdenum", "spins": {"Mo(NMe2)3": "quartet", "Mo(NMe2)3⁺": "triplet", "Mo(NMe2)3⁻": "triplet"}, "in_ωB97M-V_eV": {"adiabatic ionisation energy": 5.76, "adiabatic electron affinity": 0.24}}, {"species": "NMe2", "name": "dimethylaminyl radical", "spins": {"NMe2": "doublet", "NMe2⁺": "singlet", "NMe2⁻": "singlet"}, "in_ωB97M-V_eV": {"adiabatic ionisation energy, to NMe2⁺ (rearranged)": 5.76, "adiabatic electron affinity": 0.47}, "notes": ["NMe2⁺ has 1 stretched or broken C–H bond (1.97 Å) and 1 new N–H contact at a bonding distance (1.02 Å).", "In the search's def2-SVP, the lowest form with the neutral's bonds is a triplet 3.2 eV higher, which may not be a minimum."]}], "thresholds": [{"bond dissociation energy at 0 K": "Mo(NMe2)4 → Mo(NMe2)3 + NMe2", "eV": {"ωB97M-V": 2.96, "PBE0-D3(BJ)": 2.77, "r²SCAN-D4": 2.73, "B2GP-PLYP-D3(BJ)": 3.15}, "agreement": "They agree on its sign, and span 0.42 eV (14% of ωB97M-V's).", "of_which_eV": {"zero-point": -0.17, "spin–orbit": 0.0}}, {"dissociative ionisation": "e⁻ + Mo(NMe2)4 → Mo(NMe2)3⁺ + NMe2 + 2 e⁻", "eV": {"ωB97M-V": 8.72, "PBE0-D3(BJ)": 8.43, "r²SCAN-D4": 8.2, "B2GP-PLYP-D3(BJ)": 8.64}, "agreement": "They agree on its sign, and span 0.52 eV (6% of ωB97M-V's).", "of_which_eV": {"zero-point": -0.09, "spin–orbit": 0.0}, "dissociation_energy_of_Mo(NMe2)4⁺_into_these_in_ωB97M-V_eV": 3.37}, {"dissociative ionisation": "e⁻ + Mo(NMe2)4 → Mo(NMe2)3 + NMe2⁺ (rearranged) + 2 e⁻", "eV": {"ωB97M-V": 8.72, "PBE0-D3(BJ)": 8.66, "r²SCAN-D4": 8.72, "B2GP-PLYP-D3(BJ)": 8.88}, "agreement": "They agree on its sign, and span 0.22 eV (3% of ωB97M-V's).", "of_which_eV": {"zero-point": -0.02, "spin–orbit": 0.0}, "dissociation_energy_of_Mo(NMe2)4⁺_into_these_in_ωB97M-V_eV": 3.37}, {"dissociative attachment": "e⁻ + Mo(NMe2)4 → Mo(NMe2)3⁻ + NMe2", "eV": {"ωB97M-V": 2.72, "PBE0-D3(BJ)": 2.64, "r²SCAN-D4": 2.53, "B2GP-PLYP-D3(BJ)": 3.23}, "agreement": "They agree on its sign, and span 0.70 eV (26% of ωB97M-V's).", "of_which_eV": {"zero-point": -0.25, "spin–orbit": 0.0}, "dissociation_energy_of_Mo(NMe2)4⁻_into_these_in_ωB97M-V_eV": 2.63}, {"dissociative attachment": "e⁻ + Mo(NMe2)4 → Mo(NMe2)3 + NMe2⁻", "eV": {"ωB97M-V": 2.5, "PBE0-D3(BJ)": 2.38, "r²SCAN-D4": 2.33, "B2GP-PLYP-D3(BJ)": 2.69}, "agreement": "They agree on its sign, and span 0.36 eV (14% of ωB97M-V's).", "of_which_eV": {"zero-point": -0.25, "spin–orbit": 0.0}, "dissociation_energy_of_Mo(NMe2)4⁻_into_these_in_ωB97M-V_eV": 2.41}, {"ion pair": "e⁻ + Mo(NMe2)4 → Mo(NMe2)3⁺ + NMe2⁻ + e⁻", "eV": {"ωB97M-V": 8.26, "PBE0-D3(BJ)": 8.03, "r²SCAN-D4": 7.8, "B2GP-PLYP-D3(BJ)": 8.18}, "agreement": "They agree on its sign, and span 0.46 eV (6% of ωB97M-V's).", "of_which_eV": {"zero-point": -0.17, "spin–orbit": 0.0}}]}], "notes": ["In ωB97M-V the lowest dissociative ionisation here is e⁻ + Mo(NMe2)4 → Mo(NMe2)3 + NMe2⁺ (rearranged) + 2 e⁻, at 8.72 eV. Another is lower in PBE0-D3(BJ), r²SCAN-D4 and B2GP-PLYP-D3(BJ).", "Of the thresholds given, the lowest whose ion keeps its own bonds is e⁻ + Mo(NMe2)4 → Mo(NMe2)3⁺ + NMe2 + 2 e⁻, at 8.72 eV.", "In ωB97M-V the lowest dissociative attachment here is e⁻ + Mo(NMe2)4 → Mo(NMe2)3 + NMe2⁻, at 2.50 eV. It's the lowest in the other methods too."]}, "structures": [{"species": "Mo(NMe2)4", "spin": "singlet", "in_ωB97X-D3(BJ)": {"parts": [{"part": "Mo", "count": 1, "Hirshfeld_charge_e": 0.64}, {"part": "NMe2", "count": 4, "distances_Å": {"Mo–N": 1.931}, "Hirshfeld_charge_e": -0.16}], "angles_degrees": {"N–Mo–N": [108, 110]}, "zero_point_energy_eV": 8.953, "atoms_Å": "Mo 0.000 0.000 0.000; C -0.674 2.100 1.998; N 0.201 1.689 0.914; C 1.429 2.463 0.867; H -1.005 3.149 1.871; H -0.175 2.029 2.985; H -1.572 1.463 2.020; H 2.077 2.092 0.058; H 1.995 2.404 1.818; H 1.221 3.533 0.672; C 0.153 -1.963 2.232; N 0.822 -1.365 1.090; C 2.255 -1.600 1.100; H -0.922 -1.728 2.205; H 0.563 -1.597 3.194; H 0.259 -3.066 2.227; H 2.485 -2.681 1.028; H 2.725 -1.097 0.241; H 2.733 -1.222 2.026; C 0.776 1.241 -2.591; N 0.847 0.071 -1.733; C 1.255 -1.122 -2.454; H 0.084 1.091 -3.444; H 0.426 2.111 -2.014; H 1.769 1.491 -3.012; H 0.579 -1.348 -3.302; H 1.258 -1.989 -1.776; H 2.277 -1.011 -2.868; C -2.838 0.622 -0.646; N -1.870 -0.395 -0.272; C -2.359 -1.741 -0.510; H -2.412 1.625 -0.486; H -3.759 0.543 -0.036; H -3.138 0.539 -1.710; H -1.581 -2.476 -0.251; H -2.644 -1.900 -1.569; H -3.252 -1.960 0.108"}}, {"species": "Mo(NMe2)4⁺", "spin": "doublet", "⟨S²⟩_in_ωB97M-V": 0.76, "starts_relaxed": {"by the learned potential": 34, "by DFT": 3}, "in_ωB97X-D3(BJ)": {"parts": [{"part": "Mo", "count": 1, "Hirshfeld_charge_e": 0.83, "Hirshfeld_spin": 0.86}, {"part": "NMe2", "count": 4, "distances_Å": {"Mo–N": 1.893}, "Hirshfeld_charge_e": 0.04, "Hirshfeld_spin": 0.03}], "angles_degrees": {"N–Mo–N": [109, 110]}, "zero_point_energy_eV": 9.019, "atoms_Å": "Mo 0.000 0.000 0.000; C -0.417 2.158 1.999; N 0.412 1.591 0.938; C 1.773 2.121 0.906; H -0.528 3.246 1.851; H 0.038 1.990 2.989; H -1.418 1.704 1.991; H 2.368 1.613 0.130; H 2.275 1.979 1.878; H 1.759 3.199 0.674; C 2.082 -2.002 0.696; N 0.734 -1.484 0.918; C 0.122 -1.946 2.161; H 2.500 -1.600 -0.238; H 2.057 -3.102 0.621; H 2.752 -1.728 1.528; H 0.756 -1.698 3.030; H -0.864 -1.476 2.305; H -0.022 -3.039 2.135; C 0.905 1.326 -2.500; N 0.734 0.089 -1.743; C 0.811 -1.120 -2.560; H 0.149 1.407 -3.300; H 0.810 2.198 -1.839; H 1.904 1.348 -2.966; H 0.075 -1.090 -3.381; H 0.613 -2.014 -1.948; H 1.818 -1.223 -2.998; C -2.568 -1.481 -0.193; N -1.879 -0.196 -0.112; C -2.706 0.943 -0.505; H -1.890 -2.300 0.087; H -2.938 -1.667 -1.216; H -3.431 -1.493 0.494; H -2.118 1.873 -0.484; H -3.554 1.059 0.191; H -3.107 0.807 -1.524"}}, {"species": "Mo(NMe2)4⁻", "spin": "doublet", "⟨S²⟩_in_ωB97M-V": 0.75, "spins_relaxed": ["doublet", "quartet"], "electronic_energies_of_other_low_spins_over_this_one_eV": {"quartet": {"ωB97M-V": 0.23, "PBE0-D3(BJ)": 0.15, "r²SCAN-D4": 0.16, "B2GP-PLYP-D3(BJ)": 0.23}}, "starts_relaxed": {"by the learned potential": 68, "by DFT": 5}, "in_ωB97X-D3(BJ)": {"parts": [{"part": "Mo", "count": 1, "Hirshfeld_charge_e": 0.57, "Hirshfeld_spin": 0.72}, {"part": "NMe2", "count": 4, "distances_Å": {"Mo–N": 2.021}, "Hirshfeld_charge_e": -0.39, "Hirshfeld_spin": 0.07}], "angles_degrees": {"N–Mo–N": [103, 123]}, "zero_point_energy_eV": 8.81, "atoms_Å": "Mo 0.000 0.000 0.000; C 1.928 2.224 0.721; N 1.090 1.166 1.240; C 0.601 1.515 2.554; H 2.838 2.383 1.345; H 1.404 3.209 0.678; H 2.257 1.982 -0.302; H -0.080 0.734 2.927; H 1.427 1.630 3.294; H 0.039 2.480 2.564; C -2.899 0.849 -0.235; N -1.662 0.643 -0.954; C -1.573 1.559 -2.068; H -3.017 1.898 0.130; H -2.943 0.189 0.645; H -3.793 0.638 -0.866; H -2.383 1.393 -2.815; H -1.652 2.629 -1.756; H -0.607 1.439 -2.584; C 2.669 -0.685 -1.260; N 1.282 -0.372 -1.518; C 0.835 -1.033 -2.724; H 3.341 -0.314 -2.069; H 2.994 -0.225 -0.313; H 2.856 -1.783 -1.179; H -0.236 -0.838 -2.891; H 1.391 -0.684 -3.624; H 0.970 -2.141 -2.684; C 0.135 -2.038 2.239; N -0.710 -1.435 1.233; C -1.699 -2.387 0.776; H 0.922 -1.331 2.548; H 0.644 -2.964 1.878; H -0.437 -2.332 3.149; H -2.308 -1.946 -0.028; H -2.387 -2.703 1.594; H -1.243 -3.323 0.374"}}], "notes_on_the_results": {"doubts": ["ωB97M-V lies 0.31 eV outside the other functionals' range for the vertical ionisation energy, so the main value is unsure. In smaller compounds of transition metals where it did so, CCSD(T) usually lay towards the others.", "The singlet of Mo(NMe2)3⁺ lies too close to its triplet to be sure of its spin.", "In the reference determinant of B2GP-PLYP-D3(BJ), Mo(NMe2)3⁻ is a mixture of spins (⟨S²⟩ is 2.89, against 2.00 for a pure triplet), which makes B2GP-PLYP-D3(BJ) less sure.", "In B2GP-PLYP-D3(BJ), Mo(NMe2)3⁻ slid away from the electronic state that it started in.", "In ωB97M-V, Mo(NMe2)4 at the anion's structure is a mixture of spins (⟨S²⟩ is 0.30, against 0.00 for a pure singlet), and no energy is corrected for that."]}, "run_times": ["ωB97X-D3(BJ) relaxations of a neutral species, with its vibrations, and its single points in four functionals and with spin–orbit coupling, and its ions at that structure, its Hartree–Fock orbitals and its dipole in small fields, in PySCF, 2 runs (28 to 37 atoms): 2,983 to 5,910 s each on 16 vCPUs (AMD EPYC).", "search over the ions' shapes, conformers and spins, with the learned potential OrbMol-v2, 3 runs (9 to 37 atoms): 78 to 905 s each on 4 vCPUs (AMD EPYC).", "ωB97X-D3(BJ) relaxations of a cation, with its vibrations, and its single points in four functionals and with spin–orbit coupling, in PySCF, 2 runs (28 to 37 atoms): 3,369 to 4,240 s each on 16 vCPUs (AMD EPYC).", "ωB97X-D3(BJ) relaxations of an anion, with its vibrations, and its single points in four functionals and with spin–orbit coupling, in PySCF, 2 runs (28 to 37 atoms): 5,597 to 8,651 s each on 16 vCPUs (AMD EPYC).", "ωB97X-D3(BJ) relaxations of a neutral species, with its vibrations, and its single points in four functionals and with spin–orbit coupling, and its ions at that structure, its Hartree–Fock orbitals and its dipole in small fields, in PySCF (9 atoms): 333 s on 4 vCPUs (AMD EPYC).", "ωB97X-D3(BJ) relaxations of a cation, with its vibrations, and its single points in four functionals and with spin–orbit coupling, in PySCF (9 atoms): 185 s on 4 vCPUs (Intel Xeon).", "ωB97X-D3(BJ) relaxations of an anion, with its vibrations, and its single points in four functionals and with spin–orbit coupling, in PySCF (9 atoms): 236 s on 4 vCPUs (AMD EPYC).", "a repeat of two charges' ωB97M-V single points, for the orbital between them, in PySCF (37 atoms): 1,376 s on 16 vCPUs (Intel Xeon)."]}